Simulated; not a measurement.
{"formula": "BSeF", "space_group": "C2/m", "property": "relaxed structure and formation energy", "method": {"name": "r²SCAN+rVV10", "program": "dft", "known_error": "On crystals of molecules or chains in our tests, it missed measured formation enthalpies by 0.07 eV per atom and volumes by 3% on average; but in 131 F-rich crystals, r²SCAN+rVV10, mostly without a U, made every volume smaller than the measured one, by 6% on average. Its competing phases and elements may have used any of our builds. Put on one zero, their energies agreed within 0.13 meV per atom in nine of ten, but about one magnetic run in fifty ended in another state."}, "notes": ["The hull is built from a list of measured and predicted phases of these elements, in the same method. Most of those were relaxed by a learned potential and then loosely by DFT, which in a few left the potential's cell as it was.", "Our list of phases has no other structure of this formula, so none was compared.", "The gap in r²SCAN+rVV10 is typically 20 to 30% too narrow, by our tests."], "values": {"formation_energy_eV_per_atom": -1.362, "energy_above_hull_meV_per_atom": 88, "cohesive_energy_eV_per_atom": 4.66, "band_gap_eV": 2.19, "gap_is_direct": false, "least_direct_gap_eV": 2.41, "density_g_per_cm3": 3.7, "volume_Å3_per_atom": 16.27, "magnetic_order": "none", "dimensions_of_bonding": 1, "is_polar": false, "nearest_neighbours_Å": {"B–F": 1.34, "B–Se": 2.1}, "neighbours": {"B": "1 F at 1.34 Å and 3 Se (2 at 2.10 and 1 at 2.15 Å)", "Se": "3 B (2 at 2.10 and 1 at 2.15 Å)", "F": "1 B at 1.34 Å"}, "lowest_mixture_of_other_formulas": [{"formula": "BF3", "space_group": "P2_1/c", "share_of_atoms": 0.444, "formation_energy_eV_per_atom": -3.015, "structure_is_from": "the Materials Project"}, {"formula": "BSe2", "space_group": "P2_1/c", "share_of_atoms": 0.333, "formation_energy_eV_per_atom": -0.17, "structure_is_from": "the Materials Project"}, {"formula": "BSe", "space_group": "C2/m", "share_of_atoms": 0.222, "formation_energy_eV_per_atom": -0.238, "structure_is_from": "our own calculations"}], "energy_above_that_mixture_meV_per_atom": 88}, "structure": {"cell": {"a": 11.81, "b": 3.273, "c": 5.052, "beta": 89.03}, "sites": [["B", "4i", 0.1598, 0, 0.0542], ["Se", "4i", 0.3285, 0, 0.2057], ["F", "4i", 0.074, 0, 0.2303]], "relaxed_in": "r²SCAN+rVV10", "before_relaxation": {"source": "a calculated one from the Alexandria database", "space_group": "C2/m", "cell": {"a": 12.729, "b": 3.294, "c": 5.722, "beta": 93.69}, "sites": [["B", "4i", 0.1676, 0, 0.0467], ["Se", "4i", 0.3291, 0, 0.1851], ["F", "4i", 0.0921, 0, 0.2024]]}}, "notes_on_the_results": {"notes": ["DFT reaches this structure both by itself and after a learned potential has taken the relaxation's first steps. No distortion of lower symmetry was looked for, except any that an order of spins or orbitals brings, so the crystal may be unstable against one.", "Through its 3 Se and 1 F, B shares edges with 2 B, and corners with 2 B (B–Se–B 102°).", "The strongest bonds, judged by their lengths, form chains, and the shortest contact between those is F–F at 2.93 Å.", "The formation energy is relative to α-rhombohedral B, trigonal Se and F₂ molecules.", "No moments survive from a start with parallel spins.", "The band gap is indirect, from Γ to the zone-boundary point k = (1, 0, 0.5). The least direct gap lies at a point near k = (0.62, 0, −0.47). Here k is in the reciprocal axes of the conventional cell."]}, "run_times": {"relaxation_and_ground_state": ["The learned potential PET-MAD, first guess at the structure, which DFT may not use (6 atoms): 16 s on 4 vCPUs (Intel Xeon).", "r²SCAN+rVV10 single point, 2 runs (6 atoms, spin-polarised): 12 s (80 k-points) and 14 s (120 k-points) on 4 vCPUs (Intel Xeon).", "r²SCAN+rVV10 relaxation, 3 runs (6 atoms): from 13 s (48 k-points, 8 steps) to 19 s (120 k-points, 9 steps) on 4 vCPUs (Intel Xeon), summing to 46 s.", "r²SCAN+rVV10 relaxation (6 atoms, 384 k-points, 4 steps): 7 s on 16 vCPUs (Intel Xeon).", "r²SCAN+rVV10 single point with band energies, 4 runs (6 atoms, 120 k-points): from 6 s (bands at 41 k-points) to 11 s (bands at 174 k-points) on 4 vCPUs (Intel Xeon), summing to 33 s.", "Together these used 9.9 vCPU-minutes."]}}